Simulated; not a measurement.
{"formula": "Mg5Au2", "space_group": "Ibam", "property": "Bader charges", "method": {"name": "r²SCAN, with Bader's analysis of the density", "program": "our DFT code", "known_error": "In our tests on over 100 crystals, our DFT code's and VASP's mean charges of an element differed by 0.01 e in the median, and by about 0.3 e at most, in perchlorates, where our DFT code's match a calculation with all the electrons."}, "notes": ["A Bader charge is not an oxidation state: in a salt it's usually smaller, and in an alloy it also counts how the atoms share the space.", "Our own script averages the atoms' charges, and gives any maximum of the density on a bond between two like atoms of a non-metal or metalloid to those atoms.", "Electrons between the atoms, as in an electride, count as an atom's unless the density has a maximum there.", "The values leave out spin–orbit coupling."], "structure": {"cell": {"a": 6.917, "b": 13.287, "c": 5.922}, "sites": [["Mg", "4a", 0, 0, 0.25], ["Mg", "8g", 0, 0.2337, 0.25], ["Mg", "8j", 0.1535, 0.4168, 0], ["Au", "8j", 0.2358, 0.623, 0]], "relaxed_in": "r²SCAN", "starting_structure": "a calculated one from the Alexandria database"}, "values": {"mean_charges_e": {"Mg": 1.48, "Au": -3.7}, "mean_basin_volumes_Å3": {"Mg": 7.3, "Au": 49.8}}, "ground_state": {"method": "r²SCAN", "program": "our DFT code", "energy_above_hull_meV_per_atom": 14, "magnetic_order": "none"}, "run_times": {"this_property": ["Our DFT code, r²SCAN single point with Bader charges (14 atoms, 320 k-points): 20 s on 16 vCPUs (AMD EPYC)."]}}